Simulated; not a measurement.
{"formula": "Ag2ZnSiS4", "space_group": "Pc", "property": "electric field gradients and quadrupole couplings", "method": {"name": "r²SCAN", "program": "dft", "known_error": "In our tests on 74 crystals, 83 quadrupole couplings of various elements lay typically 10% from the measured ones, and within 25% four times in five, though small ones can be far off."}, "notes": ["The gradients are for atoms at rest. Vzz is the tensor's principal value of largest size. A coupling is the size of eQVzz/h, for the isotope's tabulated quadrupole moment Q (Stone, IAEA, INDC(NDS)-0833, 2021). A site's number counts its element's sites in the structure's order.", "The remaining notes are on the crystal's structure and ground state.", "r²SCAN puts Cu's and Ag's filled d levels too high, so such a compound's gap is typically 0.6 to 1.1 eV too narrow, and can close."], "caution": "Some of these results are doubtful; see the notes after them.", "values": {"sites": {"Ag1": {"Vzz_1e21_V_per_m2": 3.69, "asymmetry": 0.33}, "Ag2": {"Vzz_1e21_V_per_m2": 3.6, "asymmetry": 0.37}, "Zn": {"Vzz_1e21_V_per_m2": 1.47, "asymmetry": 0.94, "Vzz_axis": "at 52° to its shortest bond (to S)", "isotope": "67Zn", "quadrupole_coupling_size_MHz": 4.33, "highest_NQR_line_MHz": 1.16}, "Si": {"Vzz_1e21_V_per_m2": -0.25, "asymmetry": 0.55}, "S1": {"Vzz_1e21_V_per_m2": 10.7, "asymmetry": 0.47, "isotope": "33S", "quadrupole_coupling_size_MHz": 18.0, "highest_NQR_line_MHz": 9.32}, "S2": {"Vzz_1e21_V_per_m2": 9.32, "asymmetry": 0.55, "isotope": "33S", "quadrupole_coupling_size_MHz": 15.6, "highest_NQR_line_MHz": 8.21}, "S3": {"Vzz_1e21_V_per_m2": 9.22, "asymmetry": 0.34, "isotope": "33S", "quadrupole_coupling_size_MHz": 15.5, "highest_NQR_line_MHz": 7.88}, "S4": {"Vzz_1e21_V_per_m2": 9.17, "asymmetry": 0.5, "isotope": "33S", "quadrupole_coupling_size_MHz": 15.4, "highest_NQR_line_MHz": 8.01}}}, "structure": {"cell": {"a": 6.427, "b": 6.551, "c": 10.162, "beta": 128.79}, "sites": [["Ag", "2a", 0, 0.1533, 0], ["Ag", "2a", 0.2337, 0.3202, 0.7472], ["Zn", "2a", 0.7421, 0.3143, 0.2419], ["Si", "2a", 0.4978, 0.1838, 0.4949], ["S", "2a", 0.1528, 0.1996, 0.4813], ["S", "2a", 0.4096, 0.3156, 0.2731], ["S", "2a", 0.6123, 0.1267, 0.0072], ["S", "2a", 0.8165, 0.3403, 0.7187]], "relaxed_in": "r²SCAN", "starting_structure": "a calculated one from the Materials Project"}, "ground_state": {"method": "r²SCAN", "program": "dft", "energy_above_hull_meV_per_atom": 0, "magnetic_order": "none"}, "notes_on_the_results": {"notes": ["Where the asymmetry is near 1, Vzz's sign and axis say little."]}, "run_times": {"this_property": ["r²SCAN single point with electric field gradients (16 atoms, 120 k-points): 19 s on 16 vCPUs (AMD EPYC)."]}}